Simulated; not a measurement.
{"material": "amorphous SiO₂/largely crystalline HfO₂ with an oxide layer of 75% Lu and 25% Ca", "family": "dipole layers between amorphous silica and largely crystalline hafnia", "design": {"dopant": "Ca", "codopant": "Lu", "share": 75}, "added_cations_1e14_per_cm2": {"Ca": 1.81, "Lu": 5.44}, "method": "Learned potentials made this structure. NEP89 quenched the two films, and PET-MAD relaxed them, and then, with every mass set to 25 u, melted the middle of the stack at 5000 K, held it at 3200 K for 4.5 ps, cooled it to 1400 K in 9 ps and then to 100 K, and relaxed it. r²SCAN at 500 eV (PAW, Γ point, dipole correction) then relaxed it for up to 12 steps, towards 0.12 eV/Å. Atoms tagged 0 stayed where the potentials put them, and those tagged 2 moved as one body. The undoped stacks' and crystalline oxides' values were calculated beforehand in the DFT code, with the same PAW files. A threshold shift is the vacuum step of a blank, which is the same stack with a layer of HfO₂, less this stack's.", "check_against_measurements": "This method missed its check: for six elements, differences between mean shifts were 0.32 V off, where 0.25 was allowed and predicting no change gives 0.44. That supports a large change's direction, and not its size. The other quantities are unchecked. No measured shift was compared for Ca. No measured shift was compared for Lu.", "limits": "There is no silicon channel, gate metal or fixed charge, and the layer was put at the interface by hand. The potentials have no explicit long-range electrostatics. PET-MAD's energies favour large dipoles more than r²SCAN's do, so it probably exaggerates differences between layers. The slab's free faces can set its gap. The melt's height is fixed by an assumed volume for each oxide, which the added thickness mostly repeats.", "note": "This is one small glass. Its step scatters from glass to glass by 0.6 to 1.2 V, depending on the layer, so only the mean of many is a prediction. A state's shares are as the DFT code divides it among the atoms, and another division would give other shares.", "zero_of_the_shifts": "The blank only adds HfO₂ to HfO₂, which should shift nothing, yet its vacuum step lies 0.26 ± 0.05 V from that of the stack with no layer, for an unknown cause. So the zero of these shifts is unsure by about that much, and those from the blank were mostly more negative than the measured ones.", "threshold_shift_of_all_cells_V": {"mean": -0.442, "standard_error": 0.078, "cells": 128, "mean_from_the_stack_with_no_layer": -0.178}, "r2SCAN": {"vacuum_step_hafnia_less_silica_eV": -1.535, "slab_gap_eV": 4.021, "highest_filled_state_shares": {"Si": 0.04, "O": 0.85, "Hf": 0.0, "Lu": 0.11, "Ca": 0.0}, "lowest_empty_state_shares": {"Si": 0.0, "O": 0.44, "Hf": 0.55, "Lu": 0.01, "Ca": 0.0}, "threshold_shift_V": -0.317, "largest_force_left_eV_per_angstrom": 0.062, "dopants": {"Ca": {"effective_coordination_number": 5.19, "oxygen_bond_angstrom": 2.392, "share_of_its_oxygens_on_Si": 0.17, "share_of_its_oxygens_on_Hf": 0.83}, "Lu": {"effective_coordination_number": 4.72, "oxygen_bond_angstrom": 2.167, "share_of_its_oxygens_on_Si": 0.5, "share_of_its_oxygens_on_Hf": 0.62}}, "Si_O_Si_bridges": 42, "oxygens_on_one_Si": 13, "O_O_bonds": 0}, "structure_from_the_learned_potentials": {"cell_angstrom": [10.5, 10.5, 29.0], "elements": "Si Si Si O O O O O Si O O O O O O O O O Si O Si O O O Si O O O O O Si O Si O O Si Si O Si Si Si O O O Si O O O Si O O Si O Si Si O O O O O O O O Si O O O Si Si O Si Si Hf O O Hf Hf O Hf O O O O O O Hf O Hf O Hf Hf O O Hf Hf O O O O Hf O O Hf O O O O Hf Hf Hf O Hf O O O O O Hf O O O O O Hf O Hf Hf O Hf O O O Hf O Hf O O O O O Hf O O O Lu O Lu O Lu Ca O Ca O O O O Lu O Lu O Lu O O", "tags": "1010001100100101101101001010101101011000111101100110110100011001010110001221222122211212222212121222111211211122111121211121212211112222212111211111111111111111111", "positions_angstrom": [[4.937, 9.57, 10.621], [5.356, 6.507, 5.935], [5.475, 1.699, 9.27], [4.18, 5.397, 5.774], [1.628, 4.806, 5.703], [1.114, 8.47, 7.869], [4.758, 2.68, 10.338], [6.063, 3.284, 13.67], [8.049, 5.33, 6.147], [6.78, 2.412, 8.6], [2.05, 10.115, 12.521], [6.089, 2.103, 6.083], [2.906, 4.525, 7.998], [3.837, 3.863, 12.605], [0.042, 10.028, 6.071], [8.003, 2.94, 11.819], [6.083, 4.663, 11.457], [6.75, 5.894, 5.342], [2.802, 5.624, 9.186], [5.023, 9.742, 12.234], [1.043, 8.726, 6.277], [5.438, 8.188, 9.873], [2.514, 9.02, 5.718], [9.442, 9.755, 8.403], [0.521, 1.815, 9.588], [4.476, 9.098, 7.621], [5.779, 0.295, 9.984], [7.927, 3.803, 6.656], [2.482, 9.648, 15.314], [8.487, 1.21, 6.852], [0.331, 4.67, 10.438], [1.791, 1.049, 10.228], [0.017, 8.71, 9.027], [0.501, 4.555, 12.007], [3.513, 2.834, 6.062], [9.088, 0.668, 14.791], [8.833, 1.564, 11.952], [0.571, 7.324, 5.617], [4.574, 1.642, 6.435], [4.758, 7.742, 8.455], [4.508, 3.308, 14.261], [9.799, 1.514, 10.634], [7.878, 0.313, 12.038], [3.321, 3.402, 18.759], [0.358, 5.767, 6.056], [0.86, 3.37, 9.626], [0.727, 9.159, 10.415], [5.62, 6.753, 7.518], [9.351, 6.058, 8.582], [1.389, 5.843, 9.94], [9.337, 4.992, 9.808], [4.083, 9.208, 6.041], [3.775, 5.163, 10.397], [7.474, 6.396, 14.087], [9.804, 0.37, 7.275], [9.597, 7.446, 9.347], [4.896, 7.964, 5.316], [0.142, 5.61, 7.676], [4.504, 1.344, 8.039], [9.603, 1.691, 13.485], [8.491, 6.431, 15.376], [0.369, 1.413, 7.979], [4.37, 0.25, 5.617], [4.618, 4.047, 11.176], [9.456, 5.36, 5.32], [3.354, 9.554, 10.279], [3.315, 7.041, 8.622], [1.975, 10.094, 10.891], [7.046, 3.971, 12.562], [8.207, 6.273, 7.468], [3.06, 4.377, 6.375], [7.349, 2.369, 7.064], [8.044, 7.226, 19.234], [9.909, 5.161, 23.628], [6.412, 7.968, 23.683], [7.97, 0.175, 19.526], [1.163, 9.119, 23.252], [9.911, 10.411, 23.629], [8.16, 3.869, 23.257], [5.131, 9.348, 14.715], [1.161, 7.649, 21.862], [1.159, 5.125, 21.67], [2.91, 5.162, 23.623], [5.064, 3.228, 15.949], [0.648, 7.738, 16.149], [2.911, 1.286, 22.153], [6.023, 6.087, 14.847], [8.163, 9.118, 23.256], [6.408, 2.719, 23.684], [6.41, 1.282, 22.159], [1.16, 3.869, 23.251], [8.158, 2.398, 21.87], [3.058, 6.354, 19.963], [2.912, 6.535, 22.153], [4.771, 7.214, 18.732], [4.669, 10.375, 21.671], [6.458, 9.266, 19.481], [2.912, 7.972, 23.679], [4.666, 5.126, 21.672], [4.661, 3.869, 23.254], [3.732, 8.975, 18.782], [3.002, 1.098, 20.017], [1.195, 5.764, 19.465], [8.162, 7.648, 21.867], [9.161, 8.991, 19.237], [6.889, 3.58, 17.905], [8.16, 5.122, 21.673], [3.658, 10.376, 13.825], [10.265, 5.898, 16.238], [0.554, 9.61, 19.72], [4.664, 7.65, 21.865], [9.909, 1.283, 22.156], [8.118, 1.366, 17.945], [5.144, 0.863, 17.691], [1.96, 2.694, 16.727], [6.335, 6.443, 20.039], [8.16, 10.373, 21.674], [4.766, 0.042, 19.469], [6.41, 5.159, 23.63], [9.935, 0.928, 19.999], [3.865, 1.786, 14.144], [4.814, 5.346, 17.854], [1.159, 10.374, 21.669], [6.467, 1.891, 16.748], [9.914, 7.971, 23.68], [2.118, 8.731, 17.136], [4.665, 9.119, 23.254], [1.159, 2.398, 21.862], [1.786, 2.146, 18.689], [10.155, 1.076, 15.893], [6.348, 1.368, 20.091], [0.52, 3.633, 19.218], [6.412, 6.533, 22.157], [4.662, 2.4, 21.864], [9.91, 6.534, 22.155], [6.411, 10.409, 23.632], [2.912, 10.412, 23.622], [3.409, 4.508, 14.85], [2.909, 2.721, 23.677], [1.551, 5.426, 17.486], [3.259, 4.338, 16.945], [1.374, 0.008, 18.177], [9.911, 2.721, 23.681], [9.884, 6.474, 20.089], [0.438, 2.868, 15.2], [7.492, 0.985, 15.165], [9.001, 3.386, 18.379], [2.677, 7.24, 13.587], [6.81, 5.445, 16.785], [5.274, 3.893, 19.759], [1.186, 7.911, 18.843], [0.76, 8.715, 14.036], [9.614, 3.844, 16.464], [0.699, 5.035, 14.743], [7.954, 5.072, 13.291], [6.593, 7.334, 17.705], [2.13, 5.286, 13.157], [8.733, 5.756, 17.974], [6.995, 9.651, 13.497], [7.326, 7.664, 13.178], [4.321, 7.41, 14.874], [9.122, 9.645, 14.302], [3.621, 7.38, 16.854]]}, "structure_after_r2SCAN": {"cell_angstrom": [10.5, 10.5, 29.0], "elements": "Si Si Si O O O O O Si O O O O O O O O O Si O Si O O O Si O O O O O Si O Si O O Si Si O Si Si Si O O O Si O O O Si O O Si O Si Si O O O O O O O O Si O O O Si Si O Si Si Hf O O Hf Hf O Hf O O O O O O Hf O Hf O Hf Hf O O Hf Hf O O O O Hf O O Hf O O O O Hf Hf Hf O Hf O O O O O Hf O O O O O Hf O Hf Hf O Hf O O O Hf O Hf O O O O O Hf O O O Lu O Lu O Lu Ca O Ca O O O O Lu O Lu O Lu O O", "tags": "1010001100100101101101001010101101011000111101100110110100011001010110001221222122211212222212121222111211211122111121211121212211112222212111211111111111111111111", "positions_angstrom": [[5.019, 9.522, 10.57], [5.356, 6.507, 5.935], [5.507, 1.644, 9.243], [4.18, 5.397, 5.774], [1.628, 4.806, 5.703], [1.114, 8.47, 7.869], [4.749, 2.586, 10.299], [6.195, 3.085, 13.5], [8.049, 5.33, 6.147], [6.78, 2.412, 8.6], [2.178, 10.038, 12.475], [6.089, 2.103, 6.083], [2.906, 4.525, 7.998], [3.935, 3.692, 12.526], [0.042, 10.028, 6.071], [8.018, 2.701, 11.606], [6.153, 4.549, 11.345], [6.75, 5.894, 5.342], [2.82, 5.615, 9.189], [5.139, 9.636, 12.176], [1.043, 8.726, 6.277], [5.499, 8.132, 9.847], [2.514, 9.02, 5.718], [9.442, 9.755, 8.403], [0.598, 1.777, 9.563], [4.476, 9.098, 7.621], [5.855, 0.241, 9.926], [7.927, 3.803, 6.656], [2.638, 9.417, 15.21], [8.487, 1.21, 6.852], [0.342, 4.638, 10.41], [1.89, 1.038, 10.199], [0.017, 8.71, 9.027], [0.532, 4.491, 11.974], [3.513, 2.834, 6.062], [9.24, 0.437, 14.615], [8.884, 1.355, 11.817], [0.571, 7.324, 5.617], [4.574, 1.642, 6.435], [4.758, 7.742, 8.455], [4.672, 3.125, 14.149], [9.889, 1.352, 10.55], [7.969, 0.081, 11.894], [3.525, 3.147, 18.587], [0.358, 5.767, 6.056], [0.875, 3.342, 9.61], [0.79, 9.153, 10.389], [5.62, 6.753, 7.518], [9.351, 6.058, 8.582], [1.41, 5.818, 9.947], [9.349, 4.977, 9.798], [4.083, 9.208, 6.041], [3.791, 5.112, 10.402], [7.682, 6.145, 13.896], [9.804, 0.37, 7.275], [9.61, 7.44, 9.36], [4.896, 7.964, 5.316], [0.142, 5.61, 7.676], [4.504, 1.344, 8.039], [9.676, 1.491, 13.324], [8.72, 6.159, 15.163], [0.369, 1.413, 7.979], [4.37, 0.25, 5.617], [4.672, 3.962, 11.099], [9.456, 5.36, 5.32], [3.438, 9.532, 10.227], [3.315, 7.041, 8.622], [2.059, 10.07, 10.846], [7.146, 3.779, 12.375], [8.207, 6.273, 7.468], [3.06, 4.377, 6.375], [7.349, 2.369, 7.064], [8.275, 6.922, 19.036], [10.144, 4.826, 23.436], [6.648, 7.633, 23.492], [8.193, -0.152, 19.324], [1.398, 8.784, 23.06], [10.146, 10.076, 23.437], [8.395, 3.534, 23.065], [5.286, 9.096, 14.612], [1.396, 7.315, 21.67], [1.395, 4.79, 21.478], [3.145, 4.827, 23.432], [5.275, 2.992, 15.802], [0.836, 7.46, 15.98], [3.146, 0.951, 21.962], [6.248, 5.817, 14.666], [8.398, 8.784, 23.065], [6.643, 2.384, 23.492], [6.645, 0.948, 21.967], [1.396, 3.535, 23.06], [8.394, 2.063, 21.678], [3.296, 6.048, 19.78], [3.147, 6.201, 21.962], [5.021, 6.916, 18.553], [4.904, 10.04, 21.479], [6.678, 8.948, 19.291], [3.147, 7.637, 23.487], [4.902, 4.791, 21.48], [4.896, 3.534, 23.062], [3.975, 8.667, 18.57], [3.24, 0.789, 19.823], [1.422, 5.467, 19.304], [8.397, 7.314, 21.676], [9.389, 8.677, 19.016], [7.112, 3.28, 17.742], [8.395, 4.787, 21.482], [3.811, 10.193, 13.771], [10.461, 5.624, 16.08], [0.778, 9.312, 19.526], [4.899, 7.315, 21.674], [10.144, 0.948, 21.965], [8.308, 1.041, 17.742], [5.31, 0.595, 17.513], [2.185, 2.46, 16.532], [6.578, 6.13, 19.853], [8.395, 10.038, 21.482], [4.986, -0.268, 19.279], [6.646, 4.825, 23.439], [10.144, 0.615, 19.809], [3.972, 1.62, 14.049], [5.056, 5.055, 17.699], [1.394, 10.04, 21.478], [6.646, 1.619, 16.593], [10.149, 7.636, 23.488], [2.333, 8.41, 16.968], [4.9, 8.784, 23.063], [1.394, 2.063, 21.671], [2.035, 1.859, 18.472], [10.353, 0.809, 15.686], [6.583, 1.043, 19.902], [0.743, 3.308, 19.014], [6.648, 6.198, 21.966], [4.897, 2.065, 21.673], [10.145, 6.199, 21.964], [6.647, 10.074, 23.441], [3.148, 10.077, 23.431], [3.67, 4.397, 14.738], [3.144, 2.387, 23.486], [1.723, 5.166, 17.334], [3.445, 4.147, 16.792], [1.608, -0.301, 17.995], [10.146, 2.386, 23.489], [10.106, 6.159, 19.902], [0.665, 2.596, 14.983], [7.644, 0.734, 14.998], [9.236, 3.051, 18.166], [2.84, 7.067, 13.431], [7.028, 5.14, 16.593], [5.498, 3.588, 19.555], [1.417, 7.611, 18.691], [0.907, 8.524, 13.908], [9.813, 3.543, 16.254], [0.962, 4.763, 14.636], [8.134, 4.834, 13.063], [6.831, 7.032, 17.516], [2.283, 5.12, 13.007], [8.962, 5.448, 17.768], [7.136, 9.406, 13.38], [7.498, 7.426, 13.008], [4.527, 7.121, 14.683], [9.279, 9.416, 14.122], [3.818, 7.034, 16.665]]}, "run_times": ["melt and quench of 2 cells with the learned potential PET-MAD, 64 runs (163 atoms): 2,431 to 6,362 s each on 4 vCPUs (AMD EPYC, Intel Xeon).", "r²SCAN relaxation, 128 runs (163 atoms): 152 to 1,458 s each on 16 vCPUs (AMD EPYC, Intel Xeon).", "HSE06 single point, 4 runs (163 atoms): 861 to 1,273 s each on 16 vCPUs (AMD EPYC, Intel Xeon)."]}